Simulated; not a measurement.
{"property": "capture of carriers at a defect's level", "host": "β-Si₃N₄", "formula": "Si3N4", "space_group": "P6_3/m", "defect": "Si on a site of N", "symbol": "Si_N", "level": "(+1/0)", "lies_on": "site 1 of N's 2 kinds (3 Si at a mean 1.73 Å in the crystal)", "series": ["Capture at the levels of Si_N in β-Si₃N₄", "Capture at the (+1/0) level of Si_N in β-Si₃N₄, alone and with a neighbouring defect", "Capture at the (+1/0) level of defects on a site of N in β-Si₃N₄", "Capture at the (+1/0) level of Si on an anion's site, in several hosts"], "method": "Every value is calculated by DFT, and not measured, in our plane-wave PAW DFT code. Each is under its method's name: the screened hybrid HSE06; DD-r²SCAN, which is r²SCAN with a share of 1/ε∞ = 0.248 of unscreened exact exchange; the middle-range hybrid HISS; or plain r²SCAN, whose gap is too narrow. The cell has 168 sites, on r²SCAN's lattice, with one mean-value k-point and smooth cutoffs centred on 480 eV (HSE06 and HISS) and 510 eV (DD-r²SCAN and r²SCAN). Each charge's start came from a search of many sites, shapes and spins in r²SCAN and HSE06, on an earlier build. HSE06 relaxed those starts. To find two states that a downhill path joins, one charge's structure is then given the other charge and relaxed. Each method relaxed both states at those spins, and followed each along the line through the minima, with closed shells kept unpolarised. Lower electronic states were searched for at both minima's structures, and not at the other points. The points take a looser SCF tolerance than the default, which moved a test's energy by under 0.2 meV. Where the carrier leaves its orbital on the defect, the difference of the two curves is extended as a straight line. Levels have Kumagai and Oba's correction (Phys. Rev. B 89, 195205), and count from that method's own band edges. The ions beyond the cell are added, as a second vibration that a point charge displaces, to the relaxation energies, Huang–Rhys factors, light, barriers and cross-sections. Cross-sections follow Alkauskas, Yan and Van de Walle (Phys. Rev. B 90, 075202), on each method's anharmonic curves. All take HSE06's electron–phonon coupling with the bands within 26 meV of the edge, uncorrected for the cell's charge, and a point charge's Sommerfeld factor at HSE06's harmonic mean mass. That analysis is by our own code. There is no spin–orbit coupling, dispersion term, vibrational entropy or narrowing of the gap by vibrations.", "lab_check": {"result": "This kind missed most of the marks that were set before it was compared with measurements. Only its levels passed. The figures are HSE06's, mostly for Si, Ge and GaN, and no gate oxide or silicon nitride was checked.", "levels": "Passed in HSE06 and DD-r²SCAN, and missed in the other two. 55 of 57 were found, and missed by 0.13 eV on average (10% of the gap), and by up to 0.67. DD-r²SCAN's missed by 0.13, HISS's by 0.18 and r²SCAN's by 0.28. Differences within a host missed by 0.14 eV, which is 90% of their mean size, though those over 0.2 eV had the right sign in 93% of pairs. The only three in oxides (Ga₂O₃ and ZnO) were all about 0.4 eV too shallow (34 to 71% of their depth). HSE06's gaps of GaN and AlN are 8% too narrow, and the other hybrids' 5 to 16% too wide. Oxides' gaps may be further off.", "relaxation_energies": "Missed. 20 were too large by 0.17 eV on average (53% of the measured mean), as an offset and not a factor, and the other hybrids' were larger still. In GaN about 0.07 eV of that comes from how the measured ones are defined. Changes within a host were good to 28%, and those over 0.1 eV had the right sign in 96% of pairs. Ten phonon energies were 37% too low, largely as they leave out the ions beyond the cell.", "light": "Missed. All 16 energies were too low, by 0.45 eV on average (17%; DD-r²SCAN's missed by 12% and HISS's by 11%) and by up to 1.3 in ZnO, though changes over 0.2 eV within a host all had the right sign. Ten widths in GaN were within 11% on average, but their order was unreliable.", "cross_sections": "Missed badly. 30 of 44 got a value. The 16 that release under three times their relaxation energy were off by a median factor of 10, and by up to 10⁵. The other 14 were off by a median factor of about 6,000, and by up to 10¹⁰ or more, nearly all too low, as were all 7 at attractive centres.", "barriers": "Missed. The cross-sections' own had a value for only 11, which missed by 0.02 eV on average, or as much as their size. Of the 16 classical barriers on the curves, 8 were under 0.1 eV, and the rest were 0.12 to 2.3 eV. So a high barrier or a small cross-section here doesn't show that the real capture is slow."}, "known_error": "A random sample, of 69 levels of 25 defects, was repeated in HSE06 in a cell about twice as large, at one k-point. In gaps over 2 eV the levels moved by 0.3% of the gap on average, the relaxation energies by 1.5% of their mean and the barriers by 5% of theirs. In narrower gaps those were 1.3%, 7% and 27%, the last mostly in a few cases. Cross-sections typically moved under twofold, but at worst by over 10⁵ (in Ge). By the later, fuller set of those repeats, about one in nine distances between the minima, and one in seven Huang–Rhys factors, moved by 10% or more. Searching 26 crossings in all coordinates changed their barriers by about 20% of their mean, and lowered 5 by over 0.1 eV. In a small cell, VASP's HSE06 repeated 172 sums of the two relaxation energies to 0.3% of their mean in the wider gaps, and to 0.5% in the narrower. In one more it ended in another electronic state, and was 55% higher. A barrier that rests on an extended curve is rough. Searching 61 defects again, with three times the random moves, found a lower state at 7 of their 183 stable charges (4%).", "definitions": "Q is the mass-weighted distance along the straight line from the higher charge's minimum (x = 0) to the lower's (x = 1). A charge's relaxation energy is its energy at the other's structure above its own minimum. Its phonon energy is from the cell's curvature along Q about that minimum, and its Huang–Rhys factor counts the phonons in its relaxation. A barrier on the curves is the least classical energy at which the two states meet, with the carrier at its band's edge. Tunnelling or a crossing off the line can make a real activation energy far lower, and a repulsive centre's field adds to it. Marcus's is (released − λ)²/4λ, for the mean relaxation energy λ, where the two are within twofold. A capture is inverted if it releases more than the final charge's relaxation energy. Light's energies are vertical ones, between the level and that band's edge. They're given where they lie in the gap and both charges keep the carrier on the defect, and don't show that it glows. A width is at half height, for a Gaussian. It takes one vibration along the line for all those in the cell, and so is narrower than they would give wherever soft and stiff ones both take part. A cross-section is for direct capture by many phonons alone, into one final structure, and is the coefficient over √(3kT/m), with the density-of-states mass. It leaves out capture through excited or hydrogen-like states, other vibrations, Auger capture and light, so a real one can be far larger. The carrier is taken to be in its band, though many oxides trap holes by themselves. A host's atom between the sites, with an empty site beside it, has sometimes just swung aside by about 1 Å, with its bonds whole. A small v is a vacancy.", "notes_with_values_in_HSE06_unless_they_name_another_method": ["Some of these results are doubtful; see the notes after them."], "band_gap_eV": {"HSE06": 5.77, "DD-r²SCAN": 6.95, "HISS": 6.62, "r²SCAN": 4.99}, "level_above_valence_band_eV": {"HSE06": 3.67, "DD-r²SCAN": 4.15, "HISS": 4.2, "r²SCAN": 2.95}, "distance_between_the_minima_u½Å": {"HSE06": 3.51, "DD-r²SCAN": 3.52, "HISS": 3.51, "r²SCAN": 3.48}, "longest_move_of_an_atom_Å": {"HSE06": 0.57, "DD-r²SCAN": 0.57, "HISS": 0.56, "r²SCAN": 0.56}, "part_of_each_relaxation_energy_from_ions_beyond_the_cell_eV": 0.21, "states": [{"charge": 1, "net_spin_μB": 0, "structure_in_HSE06": "One Si lies 0.57 Å from a 3-fold site of N, with 1 N at 1.93 Å and 3 Si at 2.18 Å.", "relaxation_energy_eV": {"HSE06": 1.33, "DD-r²SCAN": 1.36, "HISS": 1.39, "r²SCAN": 1.26}, "phonon_energy_meV": {"HSE06": 55, "DD-r²SCAN": 55, "HISS": 56, "r²SCAN": 53}, "Huang_Rhys_factor": {"HSE06": 22.0, "DD-r²SCAN": 23.0, "HISS": 23.0, "r²SCAN": 21.0}}, {"charge": 0, "net_spin_μB": 1, "structure_in_HSE06": "One Si lies on a 3-fold site of N, with 3 Si at 2.12 Å.", "relaxation_energy_eV": {"HSE06": 1.33, "DD-r²SCAN": 1.48, "HISS": 1.53, "r²SCAN": 1.34}, "phonon_energy_meV": {"HSE06": 29, "DD-r²SCAN": 30, "HISS": 31, "r²SCAN": 29}, "Huang_Rhys_factor": {"HSE06": 41.0, "DD-r²SCAN": 44.0, "HISS": 44.0, "r²SCAN": 41.0}}], "electron_capture": {"reaction": "Si_N(+1) + e⁻ → Si_N(0)", "centre": "attractive", "energy_released_eV": {"HSE06": 2.1, "DD-r²SCAN": 2.8, "HISS": 2.42, "r²SCAN": 2.03}, "Marcus's_barrier_eV": {"HSE06": 0.11, "DD-r²SCAN": 0.33, "HISS": 0.16, "r²SCAN": 0.1}, "emitted_light_eV": {"HSE06": 0.77, "DD-r²SCAN": 1.32, "HISS": 0.9, "r²SCAN": 0.69}, "its_width_at_0_K_eV": {"HSE06": 0.49, "DD-r²SCAN": 0.51, "HISS": 0.51, "r²SCAN": 0.49}, "absorbed_light_that_frees_the_carrier_eV": {"HSE06": 3.43, "DD-r²SCAN": 4.16, "HISS": 3.82, "r²SCAN": 3.3}, "doubts_on_the_cross_section": "With the coupling at Si_N(+1) instead, HSE06 gives 1.7e-16 cm².", "direct_multiphonon_cross_section_at_300_K_cm²": {"HSE06": 1.1e-14, "DD-r²SCAN": 2e-17, "HISS": 3.8e-15, "r²SCAN": 2.5e-14}, "its_range_among_the_hybrids_in_decades": 2.7, "in_HSE06": {"coupling_eV_per_u½Å": 0.062, "coupling_taken_at": "Si_N(0)", "Sommerfeld_factor_at_300_K": 14.0, "coefficient_at_300_K_cm³_per_s": 1.5e-07, "cross_section_cm²": {"150 K": 1.9e-14, "450 K": 9.4e-15}, "its_activation_energy_near_300_K_eV": -0.02}}, "hole_capture": {"reaction": "Si_N(0) + h⁺ → Si_N(+1)", "centre": "neutral", "energy_released_eV": {"HSE06": 3.67, "DD-r²SCAN": 4.15, "HISS": 4.2, "r²SCAN": 2.95}, "barrier_on_the_curves_eV": {"HSE06": "not found, as the level stops moving", "DD-r²SCAN": "not found, as the level stops moving", "HISS": "not found, as the level stops moving", "r²SCAN": "not found, as the level stops moving"}, "Marcus's_barrier_eV": {"HSE06": 1.03, "DD-r²SCAN": 1.31, "HISS": 1.29, "r²SCAN": 0.52}, "emitted_light_eV": {"HSE06": 2.34, "DD-r²SCAN": 2.79, "HISS": 2.81, "r²SCAN": 1.69}, "its_width_at_0_K_eV": {"HSE06": 0.44, "DD-r²SCAN": 0.44, "HISS": 0.44, "r²SCAN": 0.43}, "absorbed_light_that_frees_the_carrier_eV": {"HSE06": 5.0, "DD-r²SCAN": 5.63, "HISS": 5.73, "r²SCAN": 4.3}, "no_cross_section": "The curves give none."}, "agreement_between_methods": {"the_level_lies": {"in the gap's upper half": "HSE06, DD-r²SCAN, HISS and r²SCAN"}, "the_electron's_capture_is": {"inverted": "HSE06, DD-r²SCAN, HISS and r²SCAN"}, "the_hole's_capture_is": {"inverted": "HSE06, DD-r²SCAN, HISS and r²SCAN"}, "range_of_λ_among_the_hybrids_as_percent_of_its_mean": 9}, "atoms_in_HSE06": {"orbital_that_takes_the_carrier": "By Löwdin's projections at x = 0.4 and one k-point, which can make like atoms differ, it has 54% on Si1 (mostly p) and 15% on N1 (mostly p), and 1% on the half of the atoms that is furthest from the defect.", "bonds_and_near_distances_that_change_most_Å_from_+1_to_0": ["N1–Si1 1.932 → 2.825", "Si7–N1 1.873 → 1.762", "Si5–N1 1.873 → 1.762", "Si6–N1 1.873 → 1.762", "Si2–Si1 2.181 → 2.123", "Si4–Si1 2.181 → 2.123"], "columns": "atom | place at x = 0, in Å from the defect's middle | move to x = 1, in Å | moments at x = 0 and 1, in μB | Bader charges likewise", "nearest_atoms": ["Si1 | 0.00 0.00 0.00 | 0.00 0.00 -0.57 | 0.00 0.45 | 2.03 1.62", "N1 | 0.00 0.00 1.93 | 0.00 0.00 0.33 | 0.00 0.08 | -2.37 -2.37", "Si2 | -0.20 -2.10 -0.55 | -0.01 -0.01 -0.02 | 0.00 0.05 | 2.98 2.97", "Si3 | -1.72 1.22 -0.55 | 0.00 0.01 -0.02 | 0.00 0.05 | 2.97 2.97", "Si4 | 1.92 0.88 -0.55 | 0.01 0.00 -0.02 | 0.00 0.05 | 2.98 2.97", "Si5 | -0.21 -1.83 2.29 | 0.00 0.08 0.02 | 0.00 0.01 | 3.16 3.18", "Si6 | -1.48 1.10 2.29 | 0.07 -0.04 0.02 | 0.00 0.01 | 3.16 3.18", "Si7 | 1.69 0.73 2.29 | -0.07 -0.04 0.02 | 0.00 0.01 | 3.16 3.18", "N2 | 2.55 0.30 -2.03 | 0.07 0.05 -0.03 | 0.00 0.01 | -2.39 -2.39", "N3 | 0.00 0.00 -3.30 | 0.00 0.00 -0.09 | 0.00 0.08 | -2.37 -2.37"], "Bader_electrons_on_no_atom_in_the_whole_cell": [3.03, 3.35]}, "curves_in_HSE06": {"columns": "x | Q in u½Å | the cell's energy in eV above its own minimum, of Si_N(+1) | of Si_N(0). Brackets mark a point that the curve leaves out, as one charge's electrons are changing their state there or before it, and a dash one that wasn't obtained.", "points": ["-0.52 | -1.82 | 2.682 | 4.386", "-0.42 | -1.48 | 1.463 | 3.133", "-0.31 | -1.07 | 0.629 | 2.224", "-0.23 | -0.81 | 0.317 | 1.836", "0.00 | 0.00 | 0.000 | 1.119", "0.20 | 0.70 | 0.121 | 0.727", "0.40 | 1.41 | 0.368 | 0.417", "0.60 | 2.11 | 0.640 | 0.187", "0.80 | 2.81 | 0.895 | 0.047", "1.00 | 3.51 | 1.126 | 0.000", "1.34 | 4.72 | 1.508 | 0.148", "1.69 | 5.93 | 1.988 | 0.619", "2.02 | 7.09 | 2.676 | 1.420", "2.35 | 8.25 | 3.710 | 2.612"]}, "host_crystal": {"primitive_cell_Å": ["0.0000 0.0000 -2.9061", "3.8027 -6.5865 0.0000", "-7.6055 0.0000 0.0000"], "supercell_matrix": [[0, 2, 1], [0, 1, -1], [-4, -1, 0]], "nearest_image_Å": 13.2, "means_over_directions_in_r²SCAN": {"optical_permittivity": 4.02, "static_permittivity": 7.75, "mean_longitudinal_optical_phonon_meV": 130}, "masses_of_one_band_and_valley_in_HSE06": {"electron": {"density_of_states": 0.71, "harmonic_mean": 0.47}, "hole": {"density_of_states": 1.0, "harmonic_mean": 0.96}}}, "notes_on_the_results": {"notes_with_values_in_HSE06_unless_they_name_another_method": ["Si_N(0) is never the lowest charge (a negative U), by at least 0.44 eV: +1 and -1 are equal at 3.23 eV from the valence band's edge, though their lowest states and its own aren't all on one kind of site.", "In HSE06, DD-r²SCAN, HISS and r²SCAN the level stops moving along the line before it reaches the valence band. An excited state, which an extended curve may follow, or other motions could still take it there, so this doesn't show that holes are captured slowly."]}, "run_times": ["HSE06 relaxation and search for lower electronic states in our DFT code, 2 runs (168 atoms): 133 to 159 s each on 32 vCPUs (AMD EPYC).", "HSE06 relaxation and search for lower electronic states in our DFT code (168 atoms): 19 s on one H100.", "HSE06 in our DFT code: both charges' relaxations, the points of both curves, and the searches for lower electronic states (168 atoms): 118 s on one H100.", "HSE06 relaxation of the perfect supercell, and band edges in the primitive cell, in our DFT code (168 atoms): 27 s on one H200.", "HSE06 electron–phonon couplings with the band edges in our DFT code (168 atoms): 98 s on one H100.", "DD-r²SCAN in our DFT code: both charges' relaxations, the points of both curves, and the searches for lower electronic states (168 atoms): 148 s on one H100.", "DD-r²SCAN relaxation of the perfect supercell, and band edges in the primitive cell, in our DFT code (168 atoms): 17 s on one H200.", "HISS in our DFT code: both charges' relaxations, the points of both curves, and the searches for lower electronic states (168 atoms): 170 s on one H100.", "HISS relaxation of the perfect supercell, and band edges in the primitive cell, in our DFT code (168 atoms): 37 s on one H200.", "r²SCAN in our DFT code: both charges' relaxations, the points of both curves, and the searches for lower electronic states (168 atoms): 469 s on 32 vCPUs (AMD EPYC 9755).", "r²SCAN relaxation of the perfect supercell, and band edges in the primitive cell, in our DFT code (168 atoms): 12 s on 32 vCPUs (AMD EPYC)."]}